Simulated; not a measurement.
{"formula": "ThAuSi", "space_group": "P-6m2", "property": "dilute substitutional solute", "of": {"solute": "As"}, "method": {"name": "r²SCAN supercell, relaxed in a fixed cell and corrected for its strain", "program": "dft", "known_error": "In pure non-magnetic metals, plain r²SCAN missed 22 measured heats of solution by 0.13 eV on average and up to 0.5, 32 changes of volume by 0.6 Å³ and up to 3.8, with transition metals' the worst, and 18 bindings with a vacancy by 0.07 eV and up to 0.2, and all three heats at saturation were 0.3 to 0.7 eV too high; no compound was checked."}, "notes": ["One atom of As took the place of one of Si or Au or Th in a supercell of 48 atoms that repeats every 11.2 Å, and the atoms were relaxed in the fixed cell. Each of three unlike sites was calculated.", "The values leave out spin–orbit coupling."], "structure": {"cell": {"a": 4.285, "c": 4.202}, "sites": [["Th", "1a", 0, 0, 0], ["Au", "1d", "1/3", "2/3", 0.5], ["Si", "1f", "2/3", "1/3", 0.5]], "relaxed_in": "r²SCAN", "starting_structure": "a measured one from the Crystallography Open Database"}, "values": {"replaces": "Si", "heat_of_solution_from_its_element_eV": -1.58, "chemical_potential_of_the_replaced_atom_for_that_heat_from_its_element_eV": -1.19, "heat_of_solution_at_saturation_eV": 0.6, "change_of_volume_Å3_per_solute_atom": 1.8}, "ground_state": {"method": "r²SCAN", "program": "dft", "energy_above_hull_meV_per_atom": 0, "magnetic_order": "none"}, "notes_on_the_results": {"notes": ["Its heat of solution on Si is −1.58 eV, counted from black As (space group Cmce, not its usual form), so dissolving it gives off heat. That is for the growth of the host that favours the solute most, with a chemical potential, counted from the element at 0 K, of −1.19 eV for Si, in equilibrium with solid Th₃Si₂ from the Materials Project and solid Th₇Au₁₀ (structure by analogy). The heat would be −1.08 eV on Au and 0.98 eV on Th, in the growth that favours each. So those differences needn't be site preferences. The As prefers the site of Si to that of Au by 0.57 eV where the host is grown poorest in Si, the site of Si to that of Au by 0.28 eV where it is poorest in Au, and the site of Si to that of Au by 0.39 eV where it is poorest in Th. At saturation the heat on Si is 0.60 eV, with chemical potentials, counted from the elements at 0 K, of −1.33 eV for As and −0.33 eV for Si, in equilibrium with solid ThAs from the Materials Project, solid Th₃Au₄Si₄ from Alexandria and solid Th₁₄Au₅₁ from the Materials Project. That heat depends on how stable solid Th₃Au₄Si₄ really is, for which only a predicted structure was used. The higher the heat at saturation, the less dissolves.", "With the As on Si, relaxing moves the nearest atoms: 3 Au by 0.10 Å outwards. The As stays on the site, and as nearest neighbours has 3 Au at 2.58 Å. By the cell's stress and the host's bulk modulus, each atom of As would swell the crystal by 1.8 Å³, or 8% of a mean atom's volume. This state has no moments, and no run started with one on the solute.", "On Au the As would change the volume by −4.2 Å³, and has 3 Si at 2.57 Å. On Th it would change the volume by −1.6 Å³, ends 1.32 Å off the site, and has 2 Si at 2.61 Å and 4 Au at 3.00 Å.", "No site between the atoms was calculated. Each cell was relaxed again after the As had been pushed 0.3 Å off its place, so that no symmetry could hold it. That gained no more than 0.02 eV. A lower form may still have been missed. Zero-point motion and the entropy of vibrations are left out."]}, "run_times": {"this_property": ["Choice of a supercell: 2 s on 16 vCPUs (Intel Xeon).", "r²SCAN single point, 3 runs (3 atoms, 2,000 k-points): 15 to 29 s each on 4 vCPUs, summing to 68 s.", "r²SCAN single point, 5 runs (48 atoms, 5×5×5 k-mesh): 79 s to 3.9 min each on 16 vCPUs, summing to 14 min.", "r²SCAN relaxation in a fixed cell, 10 runs (48 atoms, 16 k-points): from 21 s (4 steps) to 2.0 min (8 steps) on 16 vCPUs, summing to 8.4 min.", "Together these used 6.0 vCPU-hours.", "Its runs, timed or not, include those on the perfect crystal, but not any shared ones behind its elements' energies and its competing phases."]}}